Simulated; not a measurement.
{"formula": "Ra3MnTa2O9", "space_group": "P-3m1", "property": "relaxed structure and formation energy", "method": {"name": "r²SCAN+U (U = 1.7 eV on Mn)", "program": "dft", "known_error": "On oxides and halides with a U in our tests, it missed measured formation enthalpies by 0.03 eV per atom and volumes by 1% on average."}, "notes": ["DFT took every step of the relaxation. No distortion of lower symmetry was looked for, except any that an order of spins or orbitals brings, so the crystal may be unstable against one.", "The values with spin–orbit coupling rest on a further run, with no atom moved and the spins started along c. All the others leave it out.", "The hull is built from a list of measured and predicted phases of these elements, in the same method. Most of those were relaxed by a learned potential and then loosely by DFT, which in a few left the potential's cell as it was.", "The energies of the metals with a U, and of O₂, F₂ and Cl₂, each have a shift that is fitted to measured formation enthalpies.", "A label such as Ra1 counts that element's sites, in the structure's order.", "The formation energy is relative to bcc Ra, Mn's fitted energy, bcc Ta and O₂'s fitted energy.", "Our list of phases has no other structure of this formula, so none was compared.", "Nearly all the compounds of Ra from which the hull is built are copies of like elements' compounds, so a missing competing phase is likelier than usual.", "Radium has no stable isotope, so this crystal is radioactive.", "Its gap is called direct or indirect in the zone of the magnetic cell, which is twice as large as the crystal's primitive cell and folds its bands.", "In our tests on oxides of divalent Mn or Ni, the gap in r²SCAN with a U was mostly too narrow, by up to 1.8 eV.", "r²SCAN+U can choose the wrong magnetic order, or give one to a crystal that really has none."], "structure": {"cell": {"a": 5.902, "c": 7.262}, "sites": [["Ra", "1a", 0, 0, 0], ["Ra", "2d", "1/3", "2/3", 0.337], ["Mn", "1b", 0, 0, 0.5], ["Ta", "2d", "1/3", "2/3", 0.828], ["O", "3e", 0.5, 0, 0], ["O", "6i", 0.1757, 0.8243, 0.6817]], "relaxed_in": "r²SCAN+U (U = 1.7 eV on Mn)", "before_relaxation": {"source": "a guess, made by putting other elements into another crystal's structure, with its cell estimated from like compounds, by learned potentials and a fit to DFT's volumes", "space_group": "P-3m1", "cell": {"a": 5.902, "c": 7.272}, "sites": [["Ra", "1a", 0, 0, 0], ["Ra", "2d", "1/3", "2/3", 0.3369], ["Mn", "1b", 0, 0, 0.5], ["Ta", "2d", "1/3", "2/3", 0.8266], ["O", "3e", 0.5, 0, 0], ["O", "6i", 0.1736, 0.8264, 0.6796]]}}, "values": {"formation_energy_eV_per_atom": -3.17, "energy_above_hull_meV_per_atom": 0, "band_gap_eV": 3.02, "gap_is_direct": false, "least_direct_gap_eV": 3.12, "density_g_per_cm3": 9.39, "volume_Å3_per_atom": 14.6, "magnetic_order": "antiferromagnetic", "kind_of_order_is_decided_in_this_method": true, "net_moment_μB_per_formula_unit": 0.0, "formation_energy_with_spin_orbit_eV_per_atom": -3.166, "band_gap_with_spin_orbit_eV": 2.96, "dimensions_of_bonding": 3, "is_polar": false, "nearest_neighbours_Å": {"Ta–O": 1.93, "Mn–O": 2.23, "Ra–O": 2.93}, "neighbours": {"Ra1": "12 O (6 at 2.93 and 6 at 2.95 Å) [RaO₁₂ cuboctahedron]", "Ra2": "12 O (6 at 2.96 and 6 at 2.98 Å) [RaO₁₂ cuboctahedron]", "Mn": "6 O at 2.23 Å [MnO₆ octahedron]", "Ta": "6 O (3 at 1.93 and 3 at 2.11 Å) [TaO₆ octahedron]", "O1": "2 Ta at 2.11 Å (180° apart) and 4 Ra (2 at 2.95 and 2 at 2.98 Å)", "O2": "1 Ta at 1.93 Å, 1 Mn at 2.23 Å (Ta–O–Mn 177°) and 4 Ra (1 at 2.93, 2 at 2.96 and 1 at 2.98 Å)"}, "shortest_distances_of_other_pairs_Å": {"Ra–Ta": 3.57, "Ra–Mn": 3.61}, "lowest_mixture_of_other_formulas": [{"formula": "Ra5Ta4O15", "space_group": "P-3m1", "share_of_atoms": 0.533, "formation_energy_eV_per_atom": -3.315, "structure_is_by_analogy": true}, {"formula": "Ra4Ta2O9", "space_group": "P6_3/m", "share_of_atoms": 0.333, "formation_energy_eV_per_atom": -3.226, "structure_is_by_analogy": true}, {"formula": "MnO", "space_group": "Fm-3m", "share_of_atoms": 0.133, "formation_energy_eV_per_atom": -1.97, "structure_is_from": "the Materials Project"}], "energy_above_that_mixture_meV_per_atom": -64}, "notes_on_the_results": {"notes": ["Through its 12 O, Ra1 shares faces with 6 Ra, 2 Mn and 6 Ta, and corners with 12 Ra. Through its 12 O, Ra2 shares faces with 6 Ra, 3 Mn and 5 Ta, and corners with 12 Ra. Through its 6 O, Mn shares faces with 8 Ra, and corners with 6 Ta. Through its 6 O, Ta shares faces with 8 Ra, and corners with 3 Mn and 3 Ta (Ta–O–Ta 180°).", "The relaxed crystal is itself among the listed phases, one built by analogy with a form of Ba₃MnTa₂O₉.", "Occupations of the d shells' natural orbitals, out of 1 for each spin, with U = 1.7 eV on Mn: Mn, majority 1.00, 0.99 × 4 and minority 0.09 × 2, 0.03 × 3."]}, "run_times": {"relaxation_and_ground_state": ["r²SCAN+U single point, 3 runs (spin-polarised): from 52 s (15 atoms, 4×4×4 k-mesh) to 86 s (30 atoms, 32 k-points, light settings) on 4 vCPUs (Intel Xeon), summing to 3.2 min.", "r²SCAN+U single point, 4 runs (spin-polarised): from 18 s (30 atoms, 32 k-points, light settings) to 73 s (30 atoms, 120 k-points) on 16 vCPUs (Intel Xeon), summing to 2.4 min.", "r²SCAN+U relaxation (15 atoms, 4×4×4 k-mesh, spin-polarised, 8 steps): 48 s on 16 vCPUs (Intel Xeon).", "r²SCAN+U single point with band energies, 4 runs (30 atoms, spin-polarised): from 51 s (18 k-points, bands at 13 k-points) to 2.5 min (120 k-points, bands at 72 k-points) on 16 vCPUs (Intel Xeon), summing to 7.0 min.", "r²SCAN+U+SOC single point with band energies (30 atoms, 18 k-points, bands at 13 k-points): 5.3 min on 16 vCPUs (Intel Xeon).", "Together these used 4.3 vCPU-hours."]}}